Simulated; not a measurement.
{"formula": "Y6Te3Se2S", "space_group": "C2/m", "property": "band gap", "method": {"name": "HSE06, without phonons or spin–orbit coupling, but for the values that name the coupling", "program": "dft", "known_error": "In our tests HSE06 closed several narrow gaps, of up to 0.3 eV, and an optical one of 0.75 eV. A zero can also be false where the real crystal has a lower symmetry."}, "notes": ["The calculation keeps the crystal's symmetry, so it could miss a gap that needs orbitals or charges to order, or atoms to pair."], "structure": {"cell": {"a": 7.178, "b": 12.472, "c": 7.317, "beta": 109.07}, "sites": [["Y", "4i", 0.2582, 0, 0.7151], ["Y", "8j", 0.2259, 0.3431, 0.7096], ["Te", "2a", 0, 0, 0], ["Te", "4g", 0, 0.3279, 0], ["Se", "4h", 0, 0.1657, 0.5], ["S", "2d", 0, 0.5, 0.5]], "relaxed_in": "r²SCAN+rVV10", "starting_structure": "a calculated one from the Alexandria database"}, "values": {"band_gap_eV": 0.0, "band_gap_with_spin_orbit_eV": 0.0}, "ground_state": {"method": "r²SCAN+rVV10", "program": "dft", "energy_above_hull_meV_per_atom": 35, "band_gap_eV": 0.0, "band_gap_with_spin_orbit_eV": 0.0, "magnetic_order": "none"}, "notes_on_the_results": {"notes": ["When HSE06 is made self-consistent with spin–orbit coupling, there is still no gap."]}, "run_times": {"this_property": ["HSE06 single point with band energies (12 atoms, 4×4×4 k-mesh, bands at 6 k-points): 47 s on 16 vCPUs (AMD EPYC).", "r²SCAN+SOC single point with band energies (12 atoms, 100 k-points, with a search for the band edges over many further k-points): 26 s on 16 vCPUs (AMD EPYC).", "HSE06+SOC single point (12 atoms, 4×4×4 k-mesh): 3.8 min on 32 vCPUs (AMD EPYC).", "r²SCAN single point (12 atoms, 36 k-points): 8 s on 4 vCPUs (AMD EPYC).", "r²SCAN single point (12 atoms, 288 k-points): 14 s on 16 vCPUs (AMD EPYC).", "r²SCAN single point with band energies (12 atoms, 160 k-points, bands at 241 k-points): 24 s on 16 vCPUs (AMD EPYC).", "Together these used 2.5 vCPU-hours."]}}